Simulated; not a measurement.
{"formula": "Li4SnIrO6", "space_group": "C2", "property": "band gap", "method": {"name": "HSE06, without phonons or spin–orbit coupling", "program": "The DFT code (and the DFT code for the ground state's spin–orbit coupling)", "known_error": "In our one test on a magnet of a 4d or 5d metal HSE06's gap was about 2 eV wider than the measured one, and in 44 magnetic insulators of 3d metals it missed by 0.7 eV on average."}, "notes": ["Whether the gap is direct is judged in the zone of the magnetic cell, which is twice as large as the crystal's primitive cell and folds its bands.", "HSE06 with spin–orbit coupling isn't set up here for magnets.", "Spin–orbit coupling, which is left out, may change this gap.", "An atomic sphere holds only a third to three quarters of a 4d or 5d ion's spin.", "The remaining notes are on the crystal's structure and ground state.", "The magnetic orders were compared without spin–orbit coupling, which is strong on Ir, and can change which is lowest.", "r²SCAN can choose the wrong magnetic order, or give one to a crystal that really has none."], "caution": "Some of these results are doubtful; see the notes after them.", "structure": {"cell": {"a": 5.264, "b": 9.075, "c": 5.132, "beta": 109.54}, "sites": [["Li", "2a", 0, 0, 0], ["Li", "2a", 0, 0.3168, 0], ["Li", "2a", 0, 0.622, 0], ["Li", "2b", 0, 0.1452, 0.5], ["Sn", "2b", 0, 0.8159, 0.5], ["Ir", "2b", 0, 0.4799, 0.5], ["O", "4c", 0.2282, 0.6452, 0.7335], ["O", "4c", 0.2484, 0.4751, 0.2622], ["O", "4c", 0.2425, 0.328, 0.7313]], "relaxed_in": "r²SCAN", "starting_structure": "a calculated one from the Open Quantum Materials Database"}, "values": {"band_gap_eV": 1.71, "gap_type": "indirect, but nearly direct", "least_direct_gap_eV": 1.72, "band_gap_with_spin_orbit_eV": null, "sizes_of_the_largest_moments_within_atomic_spheres_μB": {"Ir": 0.51}}, "ground_state": {"method": "r²SCAN", "program": "The DFT code, and the DFT code for spin–orbit coupling, in r²SCAN's locally collinear form", "energy_above_hull_meV_per_atom": 22, "band_gap_eV": 0.35, "band_gap_with_spin_orbit_eV": 0.49, "magnetic_order": "antiferromagnetic"}, "notes_on_the_results": {"notes": ["HSE06 can hold up moments and open a false gap in a compound of a 4d or 5d metal that is really a metal, as many ruthenates and molybdates are.", "The remaining notes are on the crystal's structure and ground state.", "Spin–orbit coupling takes the ground state's largest spin moment from 0.48 to 0.16 μB.", "The two runs' gaps are 0.51 eV with the coupling and 0.37 eV without it, and the gap that is given adds that change to the ground state's own. The spins' common axis was held where it started, and another may be lower in energy.", "With spin–orbit coupling, Ir's spin density can point many ways within each atom, and r²SCAN has no unique form for that. The run with it takes the locally collinear form, which follows the spin's direction at each point. The gap and Ir's spin can depend strongly on that choice, and on the code. The projected form, which is the DFT code's default and takes only the spin along one axis, tends to give narrower gaps, and the multicollinear form wider ones. None is known to be the most accurate."]}, "run_times": {"this_property": ["HSE06 single point with band energies (24 atoms, 32 k-points, bands at 7 k-points, spin-polarised): 93 s on 16 vCPUs (Intel Xeon)."]}}